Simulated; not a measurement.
{"formula": "Cu2V7S12", "space_group": "P-1", "property": "plasma frequency and Fermi velocity", "method": {"name": "r²SCAN", "program": "The DFT code and BoltzTraP2 26.3.1", "known_error": "In our tests on 28 metals, its plasma frequencies missed the measured ones by 13% in the median and were mostly too high, most of all in the magnets Fe and FeSn, at 1.7 and 2.6 times the measured."}, "notes": ["BoltzTraP2 interpolated the bands from 866 irreducible k-points. The sums over the Fermi surface are at 300 K, without spin–orbit coupling. The plasma frequency is Drude's, unscreened. All electrons are taken to have one mean free path λ, which isn't calculated. Correlations that make electrons heavier are left out.", "These are the figures of the magnetic order that is given, and can change much with that order.", "The remaining notes are on the crystal's structure and ground state.", "Without a U, r²SCAN can turn an insulating sulfide or selenide with moments into a metal, as r²SCAN did GaV₄S₈ in our tests, though most such metals had no gap in HSE06 either.", "r²SCAN can give a metal moments that are too large, or that the real one lacks, and can choose the wrong order.", "r²SCAN's large moments on V made several metals' volumes over 5% too large in our tests."], "caution": "Some of these results are doubtful; see the notes after them.", "values": {"plasma_frequency_eV": 0.8, "rms_fermi_velocity_1e5_m_per_s": 1.5, "resistivity_times_mean_free_path_1e-16_ohm_m2": 121, "lowest_plasma_frequency_eV": 0.59, "highest_plasma_frequency_eV": 1.01, "resistivity_times_mean_free_path_along_best_axis_1e-16_ohm_m2": 80.3, "resistivity_times_mean_free_path_along_worst_axis_1e-16_ohm_m2": 200, "spin_polarisation_of_current_percent": 100}, "structure": {"cell": {"a": 6.838, "b": 6.654, "c": 8.219, "alpha": 105, "beta": 88.14, "gamma": 105.5}, "sites": [["Cu", "2i", 0.3317, 0.3374, 0.3425], ["V", "1a", 0, 0, 0], ["V", "2i", 0.0671, 0.3592, 0.8339], ["V", "2i", 0.2735, 0.9794, 0.4956], ["V", "2i", 0.3982, 0.6886, 0.1775], ["S", "2i", 0.013, 0.0346, 0.3084], ["S", "2i", 0.1509, 0.604, 0.369], ["S", "2i", 0.1855, 0.7321, 0.9715], ["S", "2i", 0.3134, 0.296, 0.0171], ["S", "2i", 0.3474, 0.3684, 0.6451], ["S", "2i", 0.4831, 0.9334, 0.698]], "relaxed_in": "r²SCAN", "starting_structure": "a calculated one from the Alexandria database"}, "ground_state": {"method": "r²SCAN", "program": "dft", "energy_above_hull_meV_per_atom": 45, "magnetic_order": "ferromagnetic"}, "notes_on_the_results": {"notes": ["The plasma frequency is 1.01 eV at 12° from b, 0.75 at 23° from [101] and 0.59 at 15° from [10−1], with a root mean square of 0.80.", "The resistivity times λ is 80.3 × 10⁻¹⁶ Ω m² at 14° from b, 138 at 21° from [101] and 200 at 14° from [10−1], with a harmonic mean of 121.", "The mean plasma frequency is 0.80 eV for the majority spin and 0.00 eV for the minority spin, which add in squares. In these sums the two spins have 0.18 and 0.00 states per eV and atom. With one relaxation time, the current's spin polarisation is 100%, in favour of the majority spin.", "In this method it has few carriers, whose number rests on a slight overlap of the bands, so these figures are only rough."]}, "run_times": {"this_property": ["r²SCAN single point with band energies, 7 runs (21 atoms, 280 k-points, spin-polarised): from 76 s (bands at 289 k-points) to 3.3 min (bands at 320 k-points) on 16 vCPUs, summing to 12 min.", "BoltzTraP2, band interpolation and Boltzmann transport, 3 runs (21 atoms, 13 bands): from 10 s (123 irreducible k-points) to 13 s (866 irreducible k-points) on 4 vCPUs (AMD EPYC), summing to 34 s.", "Together these used 3.2 vCPU-hours."]}}